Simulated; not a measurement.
{"formula": "CaRuSn", "space_group": "P4/nmm", "property": "Mössbauer parameters", "of": {"nucleus": "99Ru"}, "method": {"name": "r²SCAN", "program": "dft", "known_error": "In our tests its isomer shifts missed 11 measured ones by 0.06 mm/s on average, of a range of 1.9."}, "notes": ["The parameters are for atoms at rest. Velocities are for the γ ray of 89.4 keV. The coupling is eQVzz, for the excited level's tabulated quadrupole moment Q of +231 mb (Stone, IAEA, INDC(NDS)-0833, 2021).", "The isomer shift is against Ru metal, from the density at the nucleus by a straight line that is fitted to the measured shifts of 11 sites. Four of those are complex ions, which we calculated in salts of our own choice. We haven't compared this nucleus's calculated couplings with measured ones.", "Spin–orbit coupling is left out, which can move the gradients at and beside Sn. In our tests it moved some heavy elements' by next to nothing, and Bi's in Bi₂Se₃ by over half."], "structure": {"origin_choice": 2, "cell": {"a": 4.557, "c": 6.854}, "sites": [["Ca", "2c", 0.25, 0.25, 0.2971], ["Ru", "2a", 0.75, 0.25, 0], ["Sn", "2c", 0.25, 0.25, 0.8006]], "relaxed_in": "r²SCAN", "starting_structure": "a calculated one from the Alexandria database"}, "values": {"sites": {"Ru": {"isomer_shift_mm_per_s": -0.56, "quadrupole_coupling_mm_per_s": 0.44, "Vzz_1e21_V_per_m2": 5.71, "asymmetry": 0, "Vzz_axis": "along c"}}}, "ground_state": {"method": "r²SCAN", "program": "dft", "energy_above_hull_meV_per_atom": 49, "magnetic_order": "none"}, "notes_on_the_results": {"notes": ["By Löwdin's projections, Ru's d orbitals hold 7.63 electrons, and dxy + dx²−y² − (dxz + dyz)/2 − dz² is −0.25, with z along the axis of Vzz. These counts move charge from anions to cations, so they compare only between sites with like neighbours, and to about 0.03 electron. A positive imbalance makes Vzz more positive, but uneven p orbitals, which aren't counted, often outweigh it."]}, "run_times": {"this_property": ["r²SCAN single point with electric field gradients (6 atoms, 2,704 k-points): 11 s on 16 vCPUs (Intel Xeon).", "r²SCAN single point with electric field gradients (6 atoms, 1,372 k-points): 15 s on 4 vCPUs (AMD EPYC).", "r²SCAN single point (6 atoms, 640 k-points): 31 s on 4 vCPUs (Intel Xeon).", "Together these used 6.0 vCPU-minutes."]}}